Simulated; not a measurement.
{"formula": "Cu2HgSiSe4", "space_group": "Pmn2_1", "property": "Seebeck coefficient against doping and temperature", "of": {"carriers": "electrons"}, "method": {"name": "Boltzmann equation at a constant relaxation time, on r²SCAN's bands with spin–orbit coupling", "program": "The DFT code and BoltzTraP2 26.3.1", "known_error": "In our tests on 18 doped crystals with gaps under 1 eV in r²SCAN, it missed 76 measured coefficients by 24 μV/K in the median, and nine in ten by under 100. Our checks add no k-points between the lines that a note describes, so a value can occasionally be off by several times what they show, above all where many bands cross near an edge, as in a supercell."}, "notes": ["The undoped values hang on the gap, and the coefficient above all on the assumption that electrons and holes have the same relaxation time. At 300 K they hold only for a perfect crystal, since a real one's defects can outnumber so few carriers.", "Each mass is that of one parabolic band with as many electrons and the same conductivity or Seebeck coefficient. Those are of the electrons alone, and count the undoped crystal's own among them.", "The values without an axis are for grains of all orientations side by side.", "While one sign of carrier conducts, the coefficient depends on how the relaxation time changes with energy, and not on its length. The second set of values has scattering in proportion to the density of states, which in doped crystals missed measurements by more, nearly always falling short, and sometimes had the wrong sign.", "Doping only moves the Fermi level in the static crystal's bands, which is crude at 10²¹ per cm³. Phonon drag and polarons are left out, and whether the crystal can be so doped or so heated isn't calculated.", "The remaining notes are on the crystal's structure and ground state.", "The ground state's two gaps alone don't show whether spin–orbit coupling has inverted the bands.", "r²SCAN puts Cu's and Ag's filled d levels too high, so such a compound's gap is typically 0.6 to 1.1 eV too narrow, and can close."], "caution": "Some of these results are doubtful; see the notes after them.", "values": {"net_doping_per_cm3": [1e+18, 1e+19, 1e+20, 1e+21], "seebeck_coefficient_microvolt_per_K": {"300 K": [-183, -65, -24, null], "600 K": [-221, -125, -57, null], "900 K": [-154, -159, -98, null]}, "seebeck_coefficient_with_scattering_by_density_of_states_microvolt_per_K": {"300 K": [null, null, 5, null], "600 K": [-176, -54, 11, null], "900 K": [-133, -83, 8, null]}, "seebeck_coefficient_by_axis_microvolt_per_K": {"a": {"300 K": [null, -67, -30, null], "600 K": [-210, -130, -74, null], "900 K": [-142, -167, -129, null]}, "b": {"300 K": [-182, -62, -19, null], "600 K": [-224, -120, -43, null], "900 K": [-161, -151, -70, null]}, "c": {"300 K": [-184, -65, -21, null], "600 K": [-229, -123, -44, null], "900 K": [-163, -155, -72, null]}}, "conductivity_over_relaxation_time_1e18_per_ohm_m_s": {"300 K": [0.28, 2.1, 11, null], "600 K": [0.35, 1.9, 10, null], "900 K": [1.0, 1.9, 9.5, null]}, "conductivity_over_relaxation_time_by_axis_1e18_per_ohm_m_s": {"a": {"300 K": [null, 2.3, 14, null], "600 K": [0.39, 2.1, 13, null], "900 K": [1.2, 2.2, 13, null]}, "b": {"300 K": [0.24, 1.7, 7.4, null], "600 K": [0.29, 1.5, 7.0, null], "900 K": [0.8, 1.5, 6.4, null]}, "c": {"300 K": [0.31, 2.2, 11, null], "600 K": [0.37, 2.0, 10, null], "900 K": [1.1, 2.0, 9.1, null]}}, "undoped_seebeck_coefficient_microvolt_per_K": {"300 K": -396, "600 K": -206, "900 K": -148}, "undoped_seebeck_coefficient_with_scattering_by_density_of_states_microvolt_per_K": {"300 K": -464, "600 K": -216, "900 K": -139}, "undoped_seebeck_coefficient_by_axis_microvolt_per_K": {"a": {"300 K": null, "600 K": -172, "900 K": -132}, "b": {"300 K": -436, "600 K": -223, "900 K": -157}, "c": {"300 K": -457, "600 K": -229, "900 K": -159}}, "undoped_conductivity_over_relaxation_time_1e18_per_ohm_m_s": {"300 K": null, "600 K": 0.22, "900 K": 0.97}, "undoped_conductivity_over_relaxation_time_by_axis_1e18_per_ohm_m_s": {"a": {"300 K": null, "600 K": 0.26, "900 K": 1.1}, "b": {"300 K": 0.004, "600 K": 0.18, "900 K": 0.75}, "c": {"300 K": 0.005, "600 K": 0.23, "900 K": 1.0}}, "undoped_carriers_of_each_sign_per_cm3": {"300 K": 1.5e+16, "600 K": 8.7e+17, "900 K": 4.9e+18}, "fermi_level_above_the_conduction_band_bottom_eV": {"300 K": [0.03, 0.16, 0.47, null], "600 K": [-0.01, 0.14, 0.45, null], "900 K": [0.03, 0.11, 0.41, null]}, "conductivity_mass_in_electron_masses": {"300 K": [0.099, 0.14, 0.27, null], "600 K": [0.12, 0.15, 0.28, null], "900 K": [0.16, 0.17, 0.3, null]}, "seebeck_mass_in_electron_masses": {"300 K": [0.083, 0.1, 0.18, null], "600 K": [0.096, 0.11, 0.21, null], "900 K": [0.12, 0.13, 0.25, null]}, "highest_power_factor_over_relaxation_time_1e10_W_per_m_K2_s": {"300 K": 1.0, "600 K": 3.9, "900 K": 13}, "doping_at_that_power_factor_per_cm3": {"300 K": 2e+18, "600 K": 1e+20, "900 K": 2e+20}, "seebeck_coefficient_at_that_power_factor_microvolt_per_K": {"300 K": -131, "600 K": -57, "900 K": -99}, "with_a_coefficient_of_at_least_100_microvolt_per_K": {"highest_power_factor_over_relaxation_time_1e10_W_per_m_K2_s": {"600 K": 2.9, "900 K": 8.0}, "doping_at_that_power_factor_per_cm3": {"600 K": 1e+19, "900 K": 8e+19}, "seebeck_coefficient_at_that_power_factor_microvolt_per_K": {"600 K": -117, "900 K": -100}}, "gap_of_these_bands_eV": 0.28}, "structure": {"cell": {"a": 8.035, "b": 6.81, "c": 6.589}, "sites": [["Cu", "4b", 0.2517, 0.1738, 0], ["Hg", "2a", 0, 0.6493, 0.002], ["Si", "2a", 0, 0.3214, 0.4939], ["Se", "2a", 0, 0.2886, 0.8426], ["Se", "2a", 0, 0.6492, 0.4066], ["Se", "4b", 0.2268, 0.1574, 0.3642]], "relaxed_in": "r²SCAN", "starting_structure": "a calculated one from the Materials Project"}, "ground_state": {"method": "r²SCAN", "program": "dft", "energy_above_hull_meV_per_atom": 0, "magnetic_order": "none"}, "notes_on_the_results": {"notes": ["The undoped crystal's own electrons and holes change the coefficient by 10 μV/K or more up to 10¹⁸ per cm³ at 600 K and up to 10¹⁹ at 900 K, and the second set's often at heavier doping and lower temperature too. Those values hang on the gap, and on giving electrons and holes the same relaxation time. r²SCAN usually makes a gap too narrow. HSE06 gives these bands a gap of 1.00 eV.", "The bands have a gap of 0.28 eV, against a gap of 0.30 eV without spin–orbit coupling.", "Within 0.3 eV of their bottom, the conduction bands have minima at Γ (one valley).", "The sums count the calculated bands' states within 1.2 eV of the band edges, with BoltzTraP2's limit on the Fermi function's argument (fd._FD_XMAX) set to 60. For the second set, our script finds the mean squared velocity at each energy in bins of 0.005 meV, on up to eight randomly shifted k-meshes.", "BoltzTraP2 interpolated the bands from 505 k-points that symmetry leaves distinct, and misses further points near the edges by about 1 meV. The crystal's lattice planes lie up to 8.0 Å apart, so each k-point near a band edge was put on a line of 12 across the zone, at right angles to those planes. As a check, the sums were repeated with lines of half as many, and with a Fourier series that is smoother from one line to the next, and on a coarser mesh of the interpolated bands, each time with other random shifts. That changes the given tables of Seebeck coefficients and conductivities by 5% or less, with a coefficient's size taken as at least 86 μV/K and at most 500. Any that it changes by over 5%, or doesn't give, is null, as is an axis's coefficient wherever its conductivity is. So is any mass or power factor that rests on one, or itself changes by over 10%, or whose best doping isn't settled.", "A Seebeck coefficient is also null where the Fermi level would lie over 0.5 eV beyond the gap, which wasn't calculated.", "The highest power factor is sought among the dopings of 10¹⁷ to 10²¹ per cm³ that give the coefficient the carriers' own sign, and leave the Fermi level within 0.5 eV of the gap. At 600 and 900 K it is still rising at one of those limits. At 600 and 900 K its coefficient is under 100 μV/K in size, so the carriers' own conduction of heat would leave a poor thermoelectric."]}, "run_times": {"this_property": ["r²SCAN+SOC single point with band energies, 7 runs (16 atoms, 54 k-points): from 57 s (bands at 14 k-points) to 11 min (bands at 132 k-points) on 16 vCPUs, summing to 31 min.", "BoltzTraP2, band interpolation and Boltzmann transport, 4 runs (16 atoms, 20 bands): from 23 s to 76 s (both of those: 505 irreducible k-points) on 4 vCPUs (AMD EPYC), summing to 3.0 min.", "BoltzTraP2, band interpolation and search for valleys (16 atoms, 20 bands, 116 irreducible k-points): 6 s on 4 vCPUs (AMD EPYC).", "Together these used 8.4 vCPU-hours."]}}